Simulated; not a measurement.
{"formula": "CdB12H12", "space_group": "Cc", "property": "electric field gradients and quadrupole couplings", "method": {"name": "r²SCAN+rVV10", "program": "dft", "known_error": "In our tests on 74 crystals, 83 quadrupole couplings of various elements lay typically 10% from the measured ones, and within 25% four times in five, though small ones can be far off."}, "notes": ["The gradients are for atoms at rest. Vzz is the tensor's principal value of largest size. A coupling is the size of eQVzz/h, for the isotope's tabulated quadrupole moment Q (Stone, IAEA, INDC(NDS)-0833, 2021). A site's number counts its element's sites in the structure's order.", "Our tests had no ²H.", "The remaining notes are on the crystal's structure and ground state.", "The gap in r²SCAN+rVV10 is typically 20 to 30% too narrow, by our tests."], "caution": "Some of these results are doubtful; see the notes after them.", "structure": {"cell": {"a": 6.687, "b": 12.199, "c": 10.856, "beta": 94.26}, "sites": [["Cd", "4a", 0.034, 0.1598, -0.0347], ["B", "4a", 0.0317, 0.1486, 0.6598], ["B", "4a", 0.0745, 0.0378, 0.5606], ["B", "4a", 0.0862, 0.2726, 0.5845], ["B", "4a", 0.165, 0.2353, 0.4377], ["B", "4a", 0.1614, 0.0918, 0.4212], ["B", "4a", 0.2386, 0.1532, 0.5668], ["B", "4a", 0.2583, 0.3338, 0.9451], ["B", "4a", 0.3253, 0.4164, 0.0767], ["B", "4a", 0.3343, 0.2721, 0.0898], ["B", "4a", 0.419, 0.2169, 0.9501], ["B", "4a", 0.4069, 0.451, 0.9279], ["B", "4a", 0.4635, 0.3284, 0.8498], ["H", "4a", 0.0623, 0.1384, 0.7696], ["H", "4a", 0.0888, 0.3331, 0.8982], ["H", "4a", 0.1344, 0.0477, 0.1082], ["H", "4a", 0.1464, 0.3516, 0.6391], ["H", "4a", 0.2194, 0.2251, 0.1514], ["H", "4a", 0.2065, 0.47, 0.1258], ["H", "4a", 0.2745, 0.2892, 0.3762], ["H", "4a", 0.2757, 0.0446, 0.3609], ["H", "4a", 0.3682, 0.1286, 0.9096], ["H", "4a", 0.3346, 0.4734, 0.3693], ["H", "4a", 0.406, 0.1477, 0.6117], ["H", "4a", 0.4393, 0.3199, 0.7412]], "relaxed_in": "r²SCAN+rVV10", "starting_structure": "a guess, made by putting other elements into another crystal's structure, and relaxing or resizing it with learned potentials"}, "values": {"sites": {"Cd": {"Vzz_1e21_V_per_m2": 9.8, "asymmetry": 0.16}, "B1": {"Vzz_1e21_V_per_m2": -0.43, "asymmetry": 0.94, "Vzz_axis": "towards a neighbouring H", "isotope": "11B", "quadrupole_coupling_size_MHz": 0.419, "highest_NQR_line_MHz": 0.238}, "B2": {"Vzz_1e21_V_per_m2": -0.37, "asymmetry": 0.62, "Vzz_axis": "at 19° to the line to its nearest atom, an H", "isotope": "11B", "quadrupole_coupling_size_MHz": 0.367, "highest_NQR_line_MHz": 0.195}, "B3": {"Vzz_1e21_V_per_m2": -1.25, "asymmetry": 0.06, "Vzz_axis": "towards a neighbouring H", "isotope": "11B", "quadrupole_coupling_size_MHz": 1.23, "highest_NQR_line_MHz": 0.616}, "B4": {"Vzz_1e21_V_per_m2": -0.28, "asymmetry": 0.85, "Vzz_axis": "at 45° to the line to its nearest atom, an H", "isotope": "11B", "quadrupole_coupling_size_MHz": 0.275, "highest_NQR_line_MHz": 0.154}, "B5": {"Vzz_1e21_V_per_m2": -1.13, "asymmetry": 0.17, "Vzz_axis": "towards a neighbouring H", "isotope": "11B", "quadrupole_coupling_size_MHz": 1.11, "highest_NQR_line_MHz": 0.558}, "B6": {"Vzz_1e21_V_per_m2": -1.19, "asymmetry": 0.24, "Vzz_axis": "towards a neighbouring H", "isotope": "11B", "quadrupole_coupling_size_MHz": 1.16, "highest_NQR_line_MHz": 0.588}, "B7": {"Vzz_1e21_V_per_m2": -0.64, "asymmetry": 0.56, "Vzz_axis": "towards a neighbouring H", "isotope": "11B", "quadrupole_coupling_size_MHz": 0.626, "highest_NQR_line_MHz": 0.329}, "B8": {"Vzz_1e21_V_per_m2": -1.25, "asymmetry": 0.05, "Vzz_axis": "towards a neighbouring H", "isotope": "11B", "quadrupole_coupling_size_MHz": 1.22, "highest_NQR_line_MHz": 0.611}, "B9": {"Vzz_1e21_V_per_m2": -0.76, "asymmetry": 0.45, "Vzz_axis": "towards a neighbouring H", "isotope": "11B", "quadrupole_coupling_size_MHz": 0.746, "highest_NQR_line_MHz": 0.385}, "B10": {"Vzz_1e21_V_per_m2": -0.77, "asymmetry": 0.4, "Vzz_axis": "towards a neighbouring H", "isotope": "11B", "quadrupole_coupling_size_MHz": 0.758, "highest_NQR_line_MHz": 0.389}, "B11": {"Vzz_1e21_V_per_m2": -0.7, "asymmetry": 0.37, "Vzz_axis": "towards a neighbouring H", "isotope": "11B", "quadrupole_coupling_size_MHz": 0.685, "highest_NQR_line_MHz": 0.35}, "B12": {"Vzz_1e21_V_per_m2": -1.21, "asymmetry": 0.26, "Vzz_axis": "towards a neighbouring H", "isotope": "11B", "quadrupole_coupling_size_MHz": 1.19, "highest_NQR_line_MHz": 0.602}, "H1": {"Vzz_1e21_V_per_m2": 2.29, "asymmetry": 0.02, "isotope": "2H", "quadrupole_coupling_size_MHz": 0.158, "highest_NQR_line_MHz": 0.119}, "H2": {"Vzz_1e21_V_per_m2": 1.84, "asymmetry": 0.12, "isotope": "2H", "quadrupole_coupling_size_MHz": 0.127, "highest_NQR_line_MHz": 0.099}, "H3": {"Vzz_1e21_V_per_m2": 1.77, "asymmetry": 0.16, "isotope": "2H", "quadrupole_coupling_size_MHz": 0.123, "highest_NQR_line_MHz": 0.097}, "H4": {"Vzz_1e21_V_per_m2": 2.03, "asymmetry": 0.01, "isotope": "2H", "quadrupole_coupling_size_MHz": 0.14, "highest_NQR_line_MHz": 0.106}, "H5": {"Vzz_1e21_V_per_m2": 1.89, "asymmetry": 0.08, "isotope": "2H", "quadrupole_coupling_size_MHz": 0.13, "highest_NQR_line_MHz": 0.101}, "H6": {"Vzz_1e21_V_per_m2": 2.03, "asymmetry": 0.01, "isotope": "2H", "quadrupole_coupling_size_MHz": 0.14, "highest_NQR_line_MHz": 0.105}, "H7": {"Vzz_1e21_V_per_m2": 1.88, "asymmetry": 0.16, "isotope": "2H", "quadrupole_coupling_size_MHz": 0.13, "highest_NQR_line_MHz": 0.103}, "H8": {"Vzz_1e21_V_per_m2": 1.99, "asymmetry": 0.02, "isotope": "2H", "quadrupole_coupling_size_MHz": 0.138, "highest_NQR_line_MHz": 0.104}, "H9": {"Vzz_1e21_V_per_m2": 1.87, "asymmetry": 0.09, "isotope": "2H", "quadrupole_coupling_size_MHz": 0.129, "highest_NQR_line_MHz": 0.1}, "H10": {"Vzz_1e21_V_per_m2": 1.9, "asymmetry": 0.1, "isotope": "2H", "quadrupole_coupling_size_MHz": 0.131, "highest_NQR_line_MHz": 0.102}, "H11": {"Vzz_1e21_V_per_m2": 2.0, "asymmetry": 0.03, "isotope": "2H", "quadrupole_coupling_size_MHz": 0.138, "highest_NQR_line_MHz": 0.105}, "H12": {"Vzz_1e21_V_per_m2": 2.13, "asymmetry": 0.01, "isotope": "2H", "quadrupole_coupling_size_MHz": 0.147, "highest_NQR_line_MHz": 0.111}}}, "ground_state": {"method": "r²SCAN+rVV10", "program": "dft", "energy_above_hull_meV_per_atom": 0, "magnetic_order": "none"}, "notes_on_the_results": {"notes": ["By Löwdin's projections, B12's p orbital along the axis of Vzz holds 0.97 electrons, and the two across it 0.71 each on average; B3's p orbital along the axis of Vzz holds 0.98 electrons, and the two across it 0.72 each on average; B8's p orbital along the axis of Vzz holds 0.98 electrons, and the two across it 0.71 each on average. These counts move charge from anions to cations, so they compare only between sites with like neighbours, and to about 0.03 electron. In our tests such counts followed large changes of a gradient, but not always those of about 10%.", "Where the asymmetry is near 1, Vzz's sign and axis say little.", "The remaining notes are on the crystal's structure and ground state.", "The crystal's relaxation moved far from the starting structure.", "The crystal's strongest bonds, judged by their lengths, formed layers before its relaxation, and now form a three-dimensional network."]}, "run_times": {"this_property": ["r²SCAN+rVV10 single point with electric field gradients (50 atoms, 96 k-points): 37 s on 16 vCPUs (Intel Xeon).", "r²SCAN+rVV10 single point (50 atoms, 96 k-points): 36 s on 16 vCPUs (Intel Xeon).", "Together these used 19 vCPU-minutes."]}}